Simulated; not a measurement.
{"formula": "IrF3", "space_group": "R-3c", "property": "lattice thermal conductivity", "of": {"temperature_K": 300}, "method": {"name": "the phonons' Boltzmann equation with three-phonon, four-phonon and isotope scattering, and wave-like tunnelling between branches, on forces from r²SCAN", "program": "The DFT code, phono3py 4.13 and FourPhonon 1.3, with our own scripts for the force constants", "known_error": "In our test of r²SCAN near 300 K on 44 crystals that are bonded in three dimensions, it lay typically 13% above single crystals' measured values and 50% above polycrystals', and one in ten was off by a factor of 2."}, "notes": ["The conductivity is a mean over directions, for the perfect lattice as it is at 0 K, whether or not that survives to this temperature.", "The force constants were fitted to the forces in 108 randomly displaced supercells, with Born charges found by perturbation theory with r²SCAN.", "The strongest bonds set the cubic forces' share, which says little of a loosely held atom.", "The carriers' medians are weighted by the heat that each mode carries, and that of the free path needn't be the product of the other two. These medians follow whichever modes still carry the heat, so more scattering can raise them.", "Branches are counted from the lowest at each wavevector.", "The phonons' mesh has 1,089 wavevectors, and a listed mode's share of the heat is that of all its equivalent wavevectors together. The modes nearest Γ also stand for the longer waves that the mesh misses, so their shares, and those of the lowest frequencies, depend on the mesh. The four-phonon rates are sampled at random, so the lifetime and share of a mode that is scattered mostly that way can be far off.", "Tunnelling between branches is in the conductivity, and is left out of the shares of the heat and of the medians.", "The grains' walls are taken to scatter every phonon. The values by axis within one grain have the bulk crystal's tunnelling.", "Wavevectors q are in the reciprocal axes of the conventional cell.", "The values leave out spin–orbit coupling.", "The remaining notes are on the crystal's structure and ground state.", "In our tests on compounds of Rh, Ir, Pd, Pt or Au with oxygen or a halogen, the gap in r²SCAN was typically 30 to 50% narrower than HSE06's, which may itself be too wide."], "structure": {"cell": {"a": 4.94, "c": 13.723}, "sites": [["Ir", "6b", 0, 0, 0], ["F", "18e", 0.3301, 0, 0.25]], "relaxed_in": "r²SCAN", "starting_structure": "a measured one from the Crystallography Open Database"}, "values": {"conductivity_W_per_m_K": 26, "conductivity_by_axis_W_per_m_K": {"a": 23, "b": 23, "c": 33}, "isotopically_pure_conductivity_W_per_m_K": 26, "conductivity_in_100_nm_grains_W_per_m_K": 16, "conductivity_by_axis_within_one_100_nm_grain_W_per_m_K": {"a": 14, "b": 14, "c": 20}, "frequency_below_which_heat_is_carried_in_100_nm_grains_cm-1": {"50%": 83, "90%": 152}, "percent_of_heat_by_the_lowest_three_branches_in_100_nm_grains": 77, "lattice_thermal_diffusivity_mm2_per_s": 9.6, "isochoric_heat_capacity_MJ_per_m3_K": 2.74, "heat_carriers": {"median_free_path_nm": 62, "median_speed_km_per_s": 3.1, "median_lifetime_ps": 19, "percent_of_heat_capacity_that_carries_half_the_heat": 3.7}, "frequency_below_which_heat_is_carried_cm-1": {"50%": 73, "90%": 134}, "percent_of_heat_by_frequency_cm-1": {"0 to 20": 7, "20 to 40": 13, "40 to 60": 19, "60 to 80": 22, "80 to 100": 15, "100 to 120": 10, "120 to 140": 6, "140 to 160": 3, "160 to 180": 1, "over 180": 4}, "percent_of_heat_by_branch": {"1": 29, "2": 32, "3": 25, "4": 4, "5": 3, "6": 3, "7 to 24": 5}, "modes_that_carry_the_most_heat": [{"branch": 1, "at": "q = (1/11, 0, 0)", "equivalent_wavevectors": 6, "frequency_cm-1": 14, "speed_km_per_s": 2.6, "lifetime_ps": 220, "percent_of_heat": 2.2}, {"branch": 3, "at": "q = (1/11, 0, 0)", "equivalent_wavevectors": 6, "frequency_cm-1": 26, "speed_km_per_s": 4.3, "lifetime_ps": 79, "percent_of_heat": 2.2}, {"branch": 2, "at": "q = (1/11, 0, 0)", "equivalent_wavevectors": 6, "frequency_cm-1": 16, "speed_km_per_s": 3.0, "lifetime_ps": 160, "percent_of_heat": 2.1}, {"branch": 2, "at": "q = (1/11, 1/11, 1/3)", "equivalent_wavevectors": 12, "frequency_cm-1": 30, "speed_km_per_s": 3.1, "lifetime_ps": 64, "percent_of_heat": 1.4}, {"branch": 3, "at": "q = (1/11, 1/11, 1/3)", "equivalent_wavevectors": 12, "frequency_cm-1": 62, "speed_km_per_s": 4.7, "lifetime_ps": 25, "percent_of_heat": 1.3}, {"branch": 2, "at": "q = (0, 1/11, 1/3)", "equivalent_wavevectors": 6, "frequency_cm-1": 18, "speed_km_per_s": 2.2, "lifetime_ps": 140, "percent_of_heat": 1.0}, {"branch": 3, "at": "q = (0, 1/11, 1/3)", "equivalent_wavevectors": 6, "frequency_cm-1": 48, "speed_km_per_s": 4.7, "lifetime_ps": 31, "percent_of_heat": 1.0}, {"branch": 2, "at": "q = (2/11, 1/11, 0)", "equivalent_wavevectors": 12, "frequency_cm-1": 54, "speed_km_per_s": 4.0, "lifetime_ps": 30, "percent_of_heat": 1.0}], "heat_capacity_weighted_anharmonic_linewidth_percent_of_frequency": 2.1, "cubic_forces_at_classical_thermal_displacements_percent_of_harmonic": 16, "four_phonon_percent_of_heat_carrying_phonons_scattering": 16, "tunnelling_percent_of_conductivity": 2}, "ground_state": {"method": "r²SCAN", "program": "dft", "energy_above_hull_meV_per_atom": 0, "magnetic_order": "none"}, "notes_on_the_results": {"notes": ["The conductivity would be 22% higher without four-phonon scattering, and 1% lower in the relaxation-time approximation.", "Our own correction for the longest sound waves, which phono3py's mesh samples poorly, gives 6% of the conductivity.", "Tunnelling isn't calculated again for the mean values without four-phonon scattering, with one isotope of each element and in grains, but is held at 0.48 W/(m K).", "By the fitted force constants, the lowest optical mode at Γ is 170 cm⁻¹, with 100% of its kinetic energy on F; and the lowest mode of the waves that double the cell, at q = (0, 1/2, 1), is 78 cm⁻¹, with 84% of its kinetic energy on Ir and 16% on F.", "A separate calculation of its harmonic spectrum, by frozen waves, found no imaginary mode at its own wavevectors."]}, "run_times": {"this_property": ["Drawing of randomly displaced supercells: 2 s on 4 vCPUs (AMD EPYC).", "r²SCAN single point, 90 runs: from 9 s (24 atoms, 18 k-points) to 26 s (40 atoms, 12 k-points) on 4 vCPUs (AMD EPYC), summing to 24 min.", "r²SCAN single point, 22 runs: from 7 s (32 atoms, 24 k-points) to 20 s (40 atoms, 36 k-points) on 16 vCPUs (AMD EPYC), summing to 3.9 min.", "r²SCAN DFPT permittivity and Born charges with their ground state (8 atoms, 196 k-points, further k-points of its own for the field's response): 10 s on 16 vCPUs (AMD EPYC).", "phono3py and FourPhonon, phonon Boltzmann transport with three-phonon scattering and randomly sampled four-phonon processes, after a fit of force constants to given forces (8 atoms, 1,089 three-phonon q-points): 3.1 min on 16 vCPUs (AMD EPYC).", "Together these used 3.5 vCPU-hours."]}}